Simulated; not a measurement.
{"material": "amorphous Ta₈₉Hf₁₁ oxide", "nominal_atomic_percent": {"Hf": 3.19, "O": 70.97, "Ta": 25.83}, "how_its_cells_were_made": "The learned potential PET-MAD-S 1.6 cooled 6 melts of about 100 atoms (starting temperature 3800 to 4500 K) at 84 to 99 K/ps, with its pressure corrected to DFT's, to 45% of their starting temperature, and then to 300 K in a few ps. VASP, in r²SCAN+rVV10 without spin, then relaxed each glass's atoms and volume at 0 K. Springs kept the hot anions from pairing. So fast a quench leaves more disorder than a real glass has, and the composition may really crystallise or unmix.", "cell": "Number 2 of 6. One cell's values scatter about the glass's.", "atoms_in_the_cell": {"Hf": 3, "O": 71, "Ta": 26}, "structure": {"method": "A learned potential's quench, last relaxed in r²SCAN+rVV10 by our DFT code.", "cubic_cell_side_angstrom": 11.239, "positions_angstrom": {"Hf": [[1.87, 10.61, 2.93], [6.7, 2.75, 11.08], [1.59, 9.43, 5.8]], "O": [[8.28, 1.81, 9.85], [8.26, 2.86, 1.48], [4.58, 1.28, 4.82], [5.18, 2.85, 1.16], [3.86, 10.98, 2.7], [1.97, 8.97, 3.94], [2.14, 0.09, 5.08], [4.26, 5.87, 1.92], [2.81, 5.3, 6.64], [2.75, 10.9, 9.48], [9.43, 8.66, 8.18], [5.49, 9.97, 5.28], [3.36, 9.25, 6.84], [6.9, 10.35, 8.32], [0.57, 0.59, 8.22], [3.43, 2.22, 8.77], [6.83, 5.11, 6.33], [5.88, 3.66, 9.3], [9.19, 0.16, 8.38], [9.53, 3.78, 8.62], [0.59, 5.57, 8.28], [4.05, 5.38, 10.51], [9.62, 7.93, 3.92], [1.94, 2.68, 6.11], [10.87, 10.34, 6.23], [0.26, 3.78, 0.0], [0.07, 4.8, 5.65], [4.07, 8.44, 1.24], [1.89, 1.6, 2.91], [10.16, 0.82, 1.03], [5.06, 6.11, 8.14], [9.17, 6.57, 6.24], [8.45, 10.35, 4.61], [2.66, 7.85, 10.12], [5.64, 7.2, 10.97], [7.08, 7.44, 4.22], [8.79, 4.96, 4.15], [0.99, 3.18, 8.67], [6.81, 0.9, 3.2], [10.51, 6.14, 10.56], [8.8, 10.07, 10.71], [1.11, 9.1, 7.91], [7.23, 0.8, 0.59], [11.2, 10.04, 10.1], [1.02, 10.21, 1.23], [9.77, 1.67, 6.31], [4.95, 5.92, 4.86], [6.23, 9.6, 2.71], [11.15, 3.41, 2.63], [6.31, 4.37, 3.21], [10.45, 8.25, 1.19], [9.51, 5.27, 1.54], [11.16, 11.07, 3.69], [7.15, 2.11, 7.38], [5.85, 1.21, 9.79], [4.89, 0.35, 7.36], [7.59, 6.33, 9.0], [7.63, 7.91, 1.59], [3.57, 3.51, 3.88], [6.73, 8.22, 6.88], [1.64, 6.44, 0.87], [4.77, 3.32, 6.73], [8.91, 10.23, 2.09], [1.56, 1.51, 11.15], [0.1, 6.19, 3.12], [2.67, 3.77, 1.45], [6.16, 9.97, 10.92], [9.25, 1.8, 3.63], [0.58, 7.59, 5.69], [4.73, 8.94, 8.79], [6.94, 4.76, 0.02]], "Ta": [[8.87, 2.07, 7.95], [2.86, 9.17, 8.84], [5.37, 11.08, 3.77], [8.4, 0.9, 2.07], [10.94, 4.58, 9.61], [1.85, 1.4, 9.31], [5.94, 5.58, 9.9], [5.24, 2.03, 8.15], [1.23, 2.74, 1.37], [4.77, 5.17, 6.59], [4.55, 4.1, 2.39], [9.89, 0.25, 4.93], [8.2, 7.38, 7.6], [1.3, 4.32, 6.95], [11.0, 6.51, 1.21], [3.45, 6.8, 0.37], [7.5, 11.13, 9.94], [5.95, 8.69, 0.93], [2.82, 1.87, 4.66], [10.64, 6.52, 4.87], [8.1, 8.75, 3.25], [10.47, 10.19, 0.64], [6.88, 5.62, 4.54], [10.69, 10.15, 8.28], [9.34, 3.84, 2.7], [5.46, 9.74, 7.2]]}}, "density": {"method": "The volume that VASP's r²SCAN+rVV10 gave after the learned potential's quench.", "known_error": "It was 4% from the measured density (root mean square) in 45 oxide glasses and dense films.", "g_per_cm3": 7.46}, "thermal_conductivity": {"method": "Calculated by the harmonic theory of Allen and Feldman, in r²SCAN+rVV10 without spin, by our plane-wave PAW DFT code. That relaxed the cell's atoms again at its volume, to 0.003 eV/Å, and found its force constants by perturbation theory, at 500 eV and Γ. They were interpolated to 4×4×4 wavevectors, with the long-ranged forces of the Born charges. A mode's diffusivity sums its couplings to the others by the heat flux, and we gave that sum's delta function a Gaussian's standard deviation of 1.1 meV, which is four spacings of the lower half of the modes. The modes have Bose–Einstein statistics, and the structure is frozen at every temperature. Anharmonicity, the long free paths of sound waves, any electrons' heat and a film's interfaces are left out.", "known_error": "It usually reads low, and it failed its check on films. For about 55 bulk oxide glasses at room temperature, it gave a median 0.8 of the measured value, and 0.65 to 1.1 for eight in ten. About a quarter of those were measured as diffusivities, which we multiplied by our own heat capacities. For 19 oxide and nitride films the median was 0.8 too, but that range was 0.5 to 1.6, and it predicted the changes between one laboratory's films no better than assuming none. In–Zn and In–Ga–Zn oxides read 0.45 to 0.75, and no oxide of Hf or Zr could be checked. Other temperatures are nearly unchecked, and the cold values can be much lower still, as Si₃N₄'s was at 100 K.", "at_300_k_w_per_m_k": 0.602, "along_x_y_and_z_at_300_k_w_per_m_k": [0.619, 0.546, 0.639], "by_temperature_w_per_m_k": {"100 K": 0.331, "150 K": 0.434, "200 K": 0.507, "250 K": 0.561, "300 K": 0.602, "400 K": 0.656, "500 K": 0.688, "600 K": 0.708}}, "dielectric_response": {"method": "Perturbation theory in r²SCAN+rVV10 by our DFT code, on a shifted 2×2×2 mesh, with the ions' part from the harmonic modes at Γ. One soft mode can dominate that part in a cell.", "known_error": "These weren't themselves checked against measurements. In 356 oxide cells both constants were a median 2% above those of a method in VASP, whose static constant erred by about 25% against measured oxides. That one was 1.6 to 1.8 times too high for five of nine films with much La or Zr, and only 0.4 to 0.6 of the four highest measured constants, those of Nb₂O₅, SrTa₂O₆, LaLuO₃ and a bismuth borate.", "electronic_dielectric_constant": 4.16, "static_dielectric_constant": 17.3, "mean_born_charges_e": {"Hf": 5.09, "O": -2.48, "Ta": 6.17}}, "run_times": ["r²SCAN+rVV10 relaxation, perturbation theory with a field and Allen–Feldman sums in our DFT code (100 atoms): 707 s on 16 vCPUs (AMD EPYC)."]}